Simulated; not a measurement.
{"reaction": "B(NH2)2(NMe2) → B(NH2)(NMe2) + NH2", "what": "Loss of NH2 from diamino(dimethylamino)borane as a radical, in the gas", "ligands": {"NH2": "amido", "NMe2": "dimethylamido"}, "about": "Each species is calculated as one uncharged molecule in vacuum, in its lowest form found, whatever its form in a real solid, liquid or vapour. Molecules are chosen to fill series, and some have never been made.", "series": ["Loss of NH2 from M(NH2)2(NMe2) as a radical, in the gas", "Loss of X from B(NMe2)X2 as a radical, in the gas", "Loss of NH2 from B(NH2)2Z as a radical, in the gas", "Loss of NH2 from B(NH2)ₙ(NMe2)₃₋ₙ as a radical, in the gas"], "method": {"program": "The DFT code, in Gaussian basis sets, with all electrons and scalar relativity (X2C).", "structures": "Shapes, conformers and spins were searched with the learned potential OrbMol-v2. The lowest few of each spin were then relaxed in PBE0-D3(BJ), which also gave the harmonic vibrations. That used x2c-TZVPPall on C and H, and the energies' basis on other atoms.", "energies": "Single points on those structures, each with a search for lower electronic states, in x2c-TZVPPall (quadruple zeta from K on) with added diffuse functions, and with no counterpoise correction. Open shells are unrestricted, and so is a singlet where that lowers it. Each species has the spin that is lowest in ωB97M-V, which is the main method. ωB97M(2) is a double hybrid.", "CCSD(T)": "On restricted Hartree–Fock orbitals, in x2c-TZVPPall, plus MP2's change on going to x2c-QZVPPall with added diffuse functions. Hf to Hg instead have cc-pwCVTZ-PP and cc-pwCVQZ-PP, with core potentials. The valence is correlated, with any shells just under it, and the rest is frozen. It isn't extrapolated to a complete basis.", "thermal_terms": "An ideal gas at 1 bar, of rigid rotors with PBE0-D3(BJ)'s unscaled harmonic vibrations. The entropy of modes under about 100 cm⁻¹ is damped by Grimme's formula. Only one conformer counts, so entropies and free energies of floppy molecules are rough. All the methods share these terms, and the spin–orbit shift.", "charges_and_bond_orders": "Intrinsic charges and spin populations come from the DFT code's own form of intrinsic atomic orbitals, and bond orders are Wiberg–Mayer indices in similar orbitals.", "spin_orbit_coupling": "Only degenerate radicals' first-order lowering is counted, from their PBE0 orbitals, or for a free atom from the DFT code's built-in PBE atom."}, "check_against_measurements": "This reaction counts as unchecked, as the check had too few cases like it. On 36 measured main-group bond enthalpies (nearly all to H, halogens or alkyls, and none of them to Ga or In), ωB97M-V is off by a mean of 10 kJ/mol (3.1%), and passes the marks that were set beforehand.", "check_of_the_search": "Of 139 random reactions that were searched again, with 2.5 times the effort and other random starts, 0 of 263 species and 2 of 32 saddles came out over 4 kJ/mol lower. The largest fall in a barrier was 41 kJ/mol (13%). The reaction enthalpies moved by a mean of 0.1 kJ/mol (0.04%). That leaves out 1 whose repeat hadn't ended.", "products_less_reactants": {"enthalpy_at_298_K_kJ_per_mol": {"ωB97M-V": 523.1, "PBE0-D3(BJ)": 498.8, "r²SCAN-D4": 481.8, "ωB97M(2)": 518.5, "CCSD(T)": 510.0}, "agreement": "The 5 values agree on its sign. They span 41 kJ/mol, or 8% of ωB97M-V's.", "its_parts_kJ_per_mol": {"ωB97M-V electronic energy": 542.6, "spin–orbit shift": 0.0, "PBE0-D3(BJ) zero-point energy": -25.3, "heating to 298 K": 5.7}, "PBE0-D3(BJ)_entropy_at_298_K_J_per_mol_K": 169, "ωB97M-V_Gibbs_energy_at_1_bar_kJ_per_mol": {"298 K": 473, "500 K": 438, "700 K": 404}, "D3(BJ)_dispersion's_part_of_PBE0's_value_kJ_per_mol": 5.8}, "the_broken_bond_in_PBE0-D3(BJ)": {"ligand": "NH2", "distances_Å": {"B–N": 1.43}, "bond_order": 1.15, "relaxed_force_constant_N_per_m": 501, "ligand's_intrinsic_charge_e": -0.15, "ligand's_Bader_charge_e": -0.76, "electronic_energy_to_part_the_unrelaxed_fragments_kJ_per_mol": 534, "their_relaxation_afterwards_kJ_per_mol": {"the rest": -10, "the ligand": -7}}, "ceilings_on_the_rate": {"method": "A rough ceiling, as no path was searched: the equilibrium constant, times the rate at which the two products would rejoin if every collision of hard spheres 5 Å across did so, and at most kT/h. A barrier to rejoining, a change of spin or the need to line up makes the real rate lower, perhaps by powers of ten. It's the forward rate alone, in the high-pressure limit, so a small molecule at a reactor's pressure can be far slower, and a surface far faster. The rates aren't checked against measurements, and an error of 10 kJ/mol changes one 8-fold at 300 °C. The methods share their entropies, whose error can be tenfold too, and isn't in the spread.", "200 °C": {"log10_of_the_rate_per_s": {"ωB97M-V": -38.9, "PBE0-D3(BJ)": -36.2, "r²SCAN-D4": -34.3, "ωB97M(2)": -38.4, "CCSD(T)": -37.4}, "spread_across_methods_in_powers_of_ten": 4.6, "in_ωB97M-V": {"set_by": "the products' parting", "ΔH_kJ_per_mol": 523, "log10_of_the_prefactor_of_exp(−ΔH/RT)_per_s": 18.9}}, "300 °C": {"log10_of_the_rate_per_s": {"ωB97M-V": -28.8, "PBE0-D3(BJ)": -26.6, "r²SCAN-D4": -25.1, "ωB97M(2)": -28.4, "CCSD(T)": -27.6}, "spread_across_methods_in_powers_of_ten": 3.8, "in_ωB97M-V": {"set_by": "the products' parting", "ΔH_kJ_per_mol": 523, "log10_of_the_prefactor_of_exp(−ΔH/RT)_per_s": 18.8}}, "400 °C": {"log10_of_the_rate_per_s": {"ωB97M-V": -21.8, "PBE0-D3(BJ)": -19.9, "r²SCAN-D4": -18.6, "ωB97M(2)": -21.4, "CCSD(T)": -20.8}, "spread_across_methods_in_powers_of_ten": 3.2, "in_ωB97M-V": {"set_by": "the products' parting", "ΔH_kJ_per_mol": 522, "log10_of_the_prefactor_of_exp(−ΔH/RT)_per_s": 18.7}}}, "species": [{"species": "B(NH2)2(NMe2)", "name": "diamino(dimethylamino)borane", "formula": "C2H10BN3", "spin": "singlet", "starts_relaxed": {"by the learned potential": 32, "by DFT, until clearly higher": 1}, "in_PBE0-D3(BJ)": {"bonds_to_the_centre": [{"ligand": "NH2", "count": 2, "distances_Å": {"B–N": 1.43}, "bond_order": 1.15, "relaxed_force_constant_N_per_m": 501, "ligand's_intrinsic_charge_e": -0.15}, {"ligand": "NMe2", "count": 1, "distances_Å": {"B–N": 1.428}, "bond_order": 1.12, "relaxed_force_constant_N_per_m": 551, "ligand's_intrinsic_charge_e": -0.13}], "angles_degrees": {"N–B–N": [119, 120]}, "centre's_charge_e": {"intrinsic": 0.42, "Bader": 2.27}, "dipole_moment_D": 0.4, "highest_filled_level_eV": -5.91, "orbital_gap_eV": 5.67, "zero_point_energy_kJ_per_mol": 369.3, "entropy_at_298_K_J_per_mol_K": 366, "strongest_harmonic_infrared_bands_[cm⁻¹,km/mol]": [[311, 180], [1375, 190], [1449, 162], [1633, 347], [2985, 196]], "atoms_Å": "B 0.000 0.000 0.000; N 0.599 -0.487 1.204; H 0.261 -1.312 1.662; H 1.163 0.087 1.802; N -1.135 -0.685 -0.536; H -1.538 -1.477 -0.073; H -1.407 -0.618 -1.498; C -0.154 1.839 -1.719; N 0.527 1.154 -0.657; C 1.793 1.745 -0.323; H -1.179 1.482 -1.817; H 0.352 1.716 -2.686; H -0.208 2.917 -1.517; H 2.357 1.099 0.349; H 2.406 1.888 -1.222; H 1.680 2.729 0.153"}}, {"species": "B(NH2)(NMe2)", "name": "amido(dimethylamido)boron", "formula": "C2H8BN2", "spin": "doublet", "⟨S²⟩_in_ωB97M-V": 0.752, "starts_relaxed": {"by the learned potential": 32, "by DFT, until clearly higher": 1}, "in_PBE0-D3(BJ)": {"bonds_to_the_centre": [{"ligand": "NH2", "count": 1, "distances_Å": {"B–N": 1.401}, "bond_order": 1.29, "relaxed_force_constant_N_per_m": 612, "ligand's_intrinsic_charge_e": -0.11}, {"ligand": "NMe2", "count": 1, "distances_Å": {"B–N": 1.397}, "bond_order": 1.25, "relaxed_force_constant_N_per_m": 623, "ligand's_intrinsic_charge_e": -0.08}], "angles_degrees": {"N–B–N": [129]}, "centre's_charge_e": {"intrinsic": 0.19, "Bader": 1.57}, "centre's_intrinsic_spin_population": 0.94, "dipole_moment_D": 1.55, "highest_filled_level_eV": -5.16, "orbital_gap_eV": 4.41, "zero_point_energy_kJ_per_mol": 293.6, "entropy_at_298_K_J_per_mol_K": 341, "strongest_harmonic_infrared_bands_[cm⁻¹,km/mol]": [[339, 157], [1561, 92], [1621, 251], [3007, 88], [3042, 73]], "atoms_Å": "B 0.000 0.000 0.000; N -0.597 1.141 -0.553; H -1.245 1.745 -0.072; H -0.404 1.433 -1.492; C 0.524 -1.727 1.710; N -0.162 -0.534 1.281; C -1.016 0.039 2.293; H 1.147 -2.101 0.899; H -0.187 -2.512 1.995; H 1.164 -1.526 2.578; H -0.443 0.314 3.186; H -1.510 0.938 1.924; H -1.794 -0.669 2.602"}}, {"species": "NH2", "name": "aminyl radical", "formula": "H2N", "smiles": "[NH2]", "spin": "doublet", "⟨S²⟩_in_ωB97M-V": 0.753}], "run_times": ["search over shapes, conformers and spins, with the learned potential OrbMol-v2, 3 runs (3 to 16 atoms): 13 to 80 s each on 4 vCPUs (AMD EPYC).", "PBE0-D3(BJ) relaxations and vibrations, in the DFT code, 3 runs (3 to 16 atoms): 11 to 110 s each on 4 vCPUs (AMD EPYC).", "single points in four functionals, with PBE0's charges and bond orders, in the DFT code, 3 runs (3 to 16 atoms): 13 to 69 s each on 4 vCPUs (AMD EPYC).", "CCSD(T) in a triple-zeta basis, and MP2 in a quadruple-zeta one, in the DFT code, 2 runs (13 to 16 atoms): 64 to 104 s each on 16 vCPUs (AMD EPYC).", "CCSD(T) in a triple-zeta basis, and MP2 in a quadruple-zeta one, in the DFT code (3 atoms): 6 s on 4 vCPUs (AMD EPYC).", "PBE0-D3(BJ) single points of the two unrelaxed fragments, in the DFT code (13 atoms): 9 s on 4 vCPUs (AMD EPYC)."]}